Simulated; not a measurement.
{"formula": "Ca5Ga2Sb6", "space_group": "Pbam", "property": "refractive index and optical absorption", "method": {"name": "r²SCAN+rVV10 by independent particles, moved to HSE06's gap, without excitons, local fields, phonons or spin–orbit coupling", "program": "dft"}, "notes": ["Coordinates of k are in the reciprocal axes of the conventional cell.", "The remaining notes are on the crystal's structure and ground state.", "The ground state's band edges weren't searched for again with spin–orbit coupling, so its gap with that may be too wide. The ground state's two gaps alone don't show whether spin–orbit coupling has inverted the bands."], "caution": "Some of these results are doubtful; see the notes after them.", "values": {"refractive_index_at_589_nm": null, "onset_of_direct_absorption_at_1_per_μm_eV": null}, "structure": {"cell": {"a": 12.056, "b": 13.959, "c": 4.439}, "sites": [["Ca", "2a", 0, 0, 0], ["Ca", "4g", 0.0914, 0.2475, 0], ["Ca", "4g", 0.1726, 0.516, 0], ["Ga", "4h", 0.1704, 0.7113, 0.5], ["Sb", "4g", 0.1624, 0.8219, 0], ["Sb", "4h", 0.0242, 0.4002, 0.5], ["Sb", "4h", 0.1553, 0.0922, 0.5]], "relaxed_in": "r²SCAN+rVV10", "starting_structure": "a calculated one from the Materials Project"}, "ground_state": {"method": "r²SCAN+rVV10", "program": "dft", "energy_above_hull_meV_per_atom": 0, "magnetic_order": "none"}, "notes_on_the_results": {"notes": ["The unshifted direct gap is under 0.15 eV. The dipoles grow as one over that gap, and a shift doesn't shrink them, so the absorption near the edge can be far too high. So none of the figures in these notes is given as a value.", "Optical spectrum by independent particles, in the DFT code with r²SCAN+rVV10, without excitons, local fields, phonons or spin–orbit coupling. Every transition is moved up by 0.26 eV, which makes the least direct gap 0.38 eV, as in HSE06. That is also its band gap, to within 0.02 eV.", "The transition across r²SCAN+rVV10's least direct gap, at a point near k = (0, 0.41, 0), is weak: its Kane energy 2|p|²/m is 0.02 eV, as a mean over polarisations (0.00 along a, 0.00 along b and 0.06 along c). That is summed over the 2 transitions within about 0.03 eV of the lowest. The first one at that point whose mean Kane energy is 1 eV or more lies 0.88 eV higher.", "Averaged over polarisations, absorption reaches 1 per μm (10⁴ cm⁻¹) at 0.91 eV, which is 0.54 eV above the band gap of 0.37 eV, and 10 per μm at 1.64 eV. At 589 nm (2.10 eV) it is 18 per μm. Direct absorption that is under 1 per μm, but can still matter in a thick piece, begins at the least direct gap of 0.38 eV.", "Some polarisation reaches 1 per μm at 0.89 eV, and at 0.98 eV all of them do, a spread of 0.09 eV. By axis, it is first reached at 0.90 eV along a, 0.98 eV along b and 0.89 eV along c.", "Up to 7 eV, the mean ε₂ has a peak of 19 at 3.4 eV.", "With the ions held, the mean permittivity is 13.24 in the static limit, for a long-wave index of 3.64 and a birefringence of 0.430. At 589 nm the mean refractive index is 4.24 (4.31 along a, 4.28 along b and 4.12 along c), with a birefringence of 0.187. That photon's energy lies above the direct gap, so the index there is the real part of a complex one, and can change fast with the wavelength. The mean index rises by 0.0695 from 656 to 486 nm, for an Abbe number of 46.7, which doesn't count, since the crystal absorbs at or near those wavelengths.", "Sunlight (AM1.5G) offers 67.3 mA/cm² above the band gap of 0.37 eV, of which a film 500 nm thick on a mirror, with no reflection at its front, absorbs 54.6. With only the radiative loss of a perfect absorber with that gap, the film's efficiency would be 6.4%.", "The shift exceeds the gap that it corrects, so the strength of the absorption near the edge is uncertain. Local fields, which are strong in a molecule or a molecular ion, would lower the index most along its bonds, and can halve the birefringence. If p, d or f levels of Sb form a band edge, spin–orbit coupling mixes them, which can brighten a weak or forbidden transition, though not one that parity forbids, and can shrink the spread between polarisations.", "The remaining notes are on the crystal's structure and ground state.", "In r²SCAN+rVV10, a gap as narrow as this crystal's is often half the real one, or less."], "on_the_method": {"known_error": "Our tests don't cover a spectrum that fails its checks."}}, "run_times": {"this_property": ["HSE06 single point with band energies, 3 runs (26 atoms, 12 k-points): from 50 s (bands at 4 k-points) to 79 s (bands at 7 k-points) on 32 vCPUs (AMD EPYC), summing to 3.1 min.", "r²SCAN+rVV10 single point with independent-particle optics, 2 runs (26 atoms, 60 k-points): 46 s (1 k-point for the optics, 84 empty bands) and 31 min (182 empty bands) on 16 vCPUs (AMD EPYC).", "Together these used 10 vCPU-hours."]}}